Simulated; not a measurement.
{"formula": "PbBi6PtI12", "space_group": "R-3", "property": "band gap under pressure", "method": {"name": "r²SCAN+rVV10, from cells of slightly less and more volume with the shape and atoms relaxed, at 0 K", "program": "dft", "known_error": "In our tests of r²SCAN on nine mostly stiff crystals without moments, the gap's dE/d ln V was on average 1.0 eV from the measured one and its dE/dP 7 meV per GPa, though a soft crystal's error per GPa can be many times that."}, "notes": ["Its molecules, chains or layers are only weakly bound to one another, so the modulus, and any slope per GPa, is rough.", "The remaining notes are on the crystal's structure and ground state.", "The ground state's band edges weren't searched for again with spin–orbit coupling, so its gap with that may be too wide. The ground state's two gaps alone don't show whether spin–orbit coupling has inverted the bands.", "Without spin–orbit coupling, the gap in r²SCAN+rVV10 of a compound of Pb, Bi or Po can be far wider than the real one, as it is in PbTe and Bi₂Te₃.", "With spin–orbit coupling a gap in r²SCAN+rVV10 is usually too narrow, unless the bands are inverted, so it needn't be nearer the real one than the gap without."], "caution": "Some of these results are doubtful; see the notes after them.", "values": {"gap_slope_with_pressure_meV_per_GPa": -54.2, "gap_slope_with_log_volume_eV": 0.77, "least_direct_gap_slope_with_log_volume_eV": 0.97, "hydrostatic_bulk_modulus_GPa": 14.2}, "structure": {"cell": {"a": 15.948, "c": 11.006}, "sites": [["Pb", "3a", 0, 0, 0], ["Bi", "18f", 0.0544, 0.1603, 0.3595], ["Pt", "3b", 0, 0, 0.5], ["I", "18f", 0.0318, 0.6028, 0.1725], ["I", "18f", 0.0616, 0.1866, 0.8299]], "relaxed_in": "r²SCAN+rVV10", "starting_structure": "a calculated one from the Open Quantum Materials Database"}, "ground_state": {"method": "r²SCAN+rVV10", "program": "dft", "energy_above_hull_meV_per_atom": 0, "band_gap_eV": 1.4, "band_gap_with_spin_orbit_eV": 0.73, "magnetic_order": "none"}, "notes_on_the_results": {"notes": ["With 2% less and more volume (steps of 0.02 in ln V), and the shape and atoms relaxed, the pressure changes by +0.31 and −0.26 GPa, which is a bulk modulus of 14.2 GPa. Each 1% of volume changes a by 0.35% and c by 0.31%.", "The r²SCAN+rVV10 gap changes by −15 meV when squeezed and by +16 meV when stretched, so dE/d ln V is 0.77 eV and dE/dP is −54.2 meV per GPa.", "The least direct gap changes by −18 meV when squeezed and by +21 meV when stretched, so its dE/d ln V is 0.97 eV and its dE/dP is −68.7 meV per GPa.", "A slope of under 1 eV in the volume is within the method's error, so even its sign is unsure.", "Spin–orbit coupling may invert the bands, and these values, which leave it out, could then be far off."]}, "run_times": {"this_property": ["r²SCAN+rVV10 relaxation in a fixed cell, 7 runs (20 atoms, 4×4×4 k-mesh): from 15 s (3 steps) to 51 s (4 steps) on 16 vCPUs, summing to 3.6 min.", "r²SCAN+rVV10 single point with band energies, 3 runs (20 atoms, 3×3×3 k-mesh, bands at 30 k-points): 17 to 30 s each on 16 vCPUs (Intel Xeon), summing to 65 s.", "Together these used 74 vCPU-minutes."]}}